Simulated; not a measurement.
{"formula": "SnTe", "space_group": "Pnma", "property": "phonon-limited carrier mobility", "of": {"carriers": "electrons"}, "method": {"name": "An attempt at the Boltzmann equation with all phonons and electron–phonon matrix elements in PBEsol at the structure given", "program": "ABINIT 10.8.3"}, "caution": "Some of these results are doubtful; see the notes after them.", "values": {"drift_mobility_300K_cm2_per_V_s": null}, "structure": {"cell": {"a": 12.255, "b": 4.429, "c": 4.748}, "sites": [["Sn", "4c", 0.12, 0.25, 0.0922], ["Te", "4c", 0.358, 0.25, 0.0112]], "relaxed_in": "r²SCAN+rVV10", "starting_structure": "a calculated one from the Open Quantum Materials Database"}, "ground_state": {"method": "r²SCAN+rVV10", "program": "our DFT code", "energy_above_hull_meV_per_atom": 13, "magnetic_order": "none"}, "notes_on_the_results": {"notes": ["No value is given, since we calculate the scattering in PBEsol, in which this crystal's valence and conduction bands overlap or lie under 0.1 eV apart, or else meet once spin–orbit coupling is added.", "The remaining notes are on the crystal's structure and ground state.", "The crystal lies 13 meV per atom above another structure of this formula, a measured one (COD 4031692) in space group Fm-3m.", "In r²SCAN+rVV10, a gap as narrow as this crystal's is often half the real one, or less."], "on_the_method": {"known_error": "It leaves out defects, dopants, polarons and two-phonon scattering, and our tests, in which ten mobilities came out 0.7 to 3.2 times those measured, had no run that failed a check, as this one did."}}, "run_times": {"this_property": ["ABINIT, PBEsol search for band valleys with its ground state (8 atoms): 2.9 min on 32 vCPUs (AMD EPYC)."]}}